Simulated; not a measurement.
{"formula": "LaCo5P3", "space_group": "Cmcm", "property": "electric field gradients and quadrupole couplings", "method": {"name": "r²SCAN", "program": "dft", "known_error": "In our tests on 74 crystals, none a known magnet or with a U, 83 quadrupole couplings lay typically 10% from the measured ones, but small ones can be far off, and in four salts with nearly degenerate d orbitals Fe's Mössbauer splittings were mostly 1.6 to 3 times too large."}, "notes": ["The gradients are for atoms at rest. Vzz is the tensor's principal value of largest size. A coupling is the size of eQVzz/h, for the isotope's tabulated quadrupole moment Q (Stone, IAEA, INDC(NDS)-0833, 2021). A site's number counts its element's sites in the structure's order.", "The gradients are those of the magnetic state, whose order, uneven filling of the orbitals or slight distortion can give a site a gradient or an asymmetry that the structure's symmetry forbids. Where it makes a site's atoms differ, the largest is given. An NQR line leaves out the hyperfine field of that order, which would split it.", "The remaining notes are on the crystal's structure and ground state.", "r²SCAN can give a metal moments that are too large, or that the real one lacks, and can choose the wrong order."], "caution": "Some of these results are doubtful; see the notes after them.", "structure": {"cell": {"a": 3.623, "b": 11.489, "c": 11.32}, "sites": [["La", "4c", 0, 0.1638, 0.25], ["Co", "4a", 0, 0, 0], ["Co", "8f", 0, 0.1968, 0.5671], ["Co", "8f", 0, 0.45, 0.1479], ["P", "4c", 0, 0.8826, 0.25], ["P", "8f", 0, 0.3817, 0.535]], "relaxed_in": "r²SCAN", "starting_structure": "a calculated one from the Materials Project"}, "values": {"sites": {"La": {"Vzz_1e21_V_per_m2": 3.37, "asymmetry": 0.78, "isotope": "139La", "quadrupole_coupling_size_MHz": 16.8, "highest_NQR_line_MHz": 3.37}, "Co1": {"Vzz_1e21_V_per_m2": -1.88, "asymmetry": 0.05, "Vzz_axis": "at 76° to its shortest bond (to P)", "isotope": "59Co", "quadrupole_coupling_size_MHz": 19.1, "highest_NQR_line_MHz": 4.09}, "Co2": {"Vzz_1e21_V_per_m2": -2.02, "asymmetry": 0.75, "Vzz_axis": "towards a neighbouring Co", "isotope": "59Co", "quadrupole_coupling_size_MHz": 20.5, "highest_NQR_line_MHz": 4.12}, "Co3": {"Vzz_1e21_V_per_m2": -1.92, "asymmetry": 0.95, "Vzz_axis": "at 35° to its shortest bond (to P)", "isotope": "59Co", "quadrupole_coupling_size_MHz": 19.5, "highest_NQR_line_MHz": 3.76}, "P1": {"Vzz_1e21_V_per_m2": -1.56, "asymmetry": 0.32}, "P2": {"Vzz_1e21_V_per_m2": -1.51, "asymmetry": 0.05}}}, "ground_state": {"method": "r²SCAN", "program": "dft", "energy_above_hull_meV_per_atom": 0, "magnetic_order": "ferromagnetic"}, "notes_on_the_results": {"notes": ["By Löwdin's projections, Co1's d orbitals hold 7.97 electrons, and dxy + dx²−y² − (dxz + dyz)/2 − dz² is −0.06, with z along the axis of Vzz; Co2's d orbitals hold 7.98 electrons, and dxy + dx²−y² − (dxz + dyz)/2 − dz² is +0.04, with z along the axis of Vzz; Co3's d orbitals hold 7.93 electrons, and dxy + dx²−y² − (dxz + dyz)/2 − dz² is +0.10, with z along the axis of Vzz. These counts move charge from anions to cations, so they compare only between sites with like neighbours, and to about 0.03 electron. A positive imbalance makes Vzz more positive, but uneven p orbitals, which aren't counted, often outweigh it.", "At La, P1 and P2, a coarser mesh of k-points may change the gradient by up to a quarter, or by 0.04 × 10²¹ V/m² where it is small.", "Where the asymmetry is near 1, Vzz's sign and axis say little.", "The remaining notes are on the crystal's structure and ground state.", "Learned potentials relaxed some other structures of this formula and put them higher, and DFT didn't calculate them, so one may still be lower."]}, "run_times": {"this_property": ["r²SCAN single point with electric field gradients, 2 runs (18 atoms, spin-polarised): 84 s (450 k-points) and 3.0 min (768 k-points) on 16 vCPUs (AMD EPYC).", "r²SCAN single point (18 atoms, 450 k-points, spin-polarised): 81 s on 16 vCPUs (AMD EPYC).", "Together these used 92 vCPU-minutes."]}}